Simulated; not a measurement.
{"material": "amorphous SiO₂/largely crystalline HfO₂ with an oxide layer of Ti, at 10.9×10¹⁴ cations/cm²", "family": "thinner and thicker dipole layers between amorphous silica and largely crystalline hafnia", "design": {"dopant": "Ti", "codopant": null, "share": 50, "cations": 12}, "added_cations_1e14_per_cm2": {"Ti": 10.88}, "method": "Learned potentials made this structure. NEP89 quenched the two films, and PET-MAD relaxed them, and then, with every mass set to 25 u, melted the middle of the stack at 5000 K, held it at 3200 K for 4.5 ps, cooled it to 1400 K in 9 ps and then to 100 K, and relaxed it. r²SCAN at 500 eV (PAW, Γ point, dipole correction) then relaxed it for up to 12 steps, towards 0.12 eV/Å. Atoms tagged 0 stayed where the potentials put them, and those tagged 2 moved as one body. The undoped stacks' and crystalline oxides' values were calculated beforehand in the DFT code, with the same PAW files. A threshold shift is the vacuum step of a blank, which is the same stack with a layer of HfO₂, less this stack's. The blank's layer has as many cations as this one. What HSE06 adds to the blank is taken from a blank with eight. No cell was tested for whether bonds still join the silica to the hafnia.", "check_against_measurements": "At this dose the method failed its check. With La, Al and Y, mean shifts from the blank were 0.37 V off, where predicting no shift gives 0.29, though the three came out in the measured order. From the stack with no layer, which wasn't the check's zero, they were 0.20 V off. The measured values were interpolated or scaled from other doses, and the other elements and quantities are unchecked at this one. Measured with Ti alone, in other stacks: about +0.25 V for 1 nm of its oxide (Maeng et al., Applied Physics Letters 96, 082905, 2010).", "limits": "There is no silicon channel, gate metal or fixed charge, and the layer was put at the interface by hand. The potentials have no explicit long-range electrostatics. PET-MAD's energies favour large dipoles more than r²SCAN's do, so it probably exaggerates differences between layers. The slab's free faces can set its gap. The melt's height is fixed by an assumed volume for each oxide, which the added thickness mostly repeats.", "note": "This is one small glass. Its step scatters from glass to glass by 0.6 to 1.2 V, depending on the layer, so only the mean of many is a prediction. A state's shares are as the DFT code divides it among the atoms, and another division would give other shares.", "zero_of_the_shifts": "The blank only adds HfO₂ to HfO₂, which should shift nothing, yet its vacuum step lies 0.41 ± 0.05 V from that of the stack with no layer, for an unknown cause. So the zero of these shifts is unsure by about that much, and those from the blank were mostly more negative than the measured ones. This layer's mean shift is negative from the blank and positive from the stack with no layer, so the calculation doesn't show which way it moves a threshold.", "threshold_shift_of_all_cells_V": {"mean": -0.198, "standard_error": 0.073, "cells": 126, "mean_from_the_stack_with_no_layer": 0.211}, "r2SCAN": {"vacuum_step_hafnia_less_silica_eV": -0.972, "slab_gap_eV": 2.998, "highest_filled_state_shares": {"O": 0.96, "Si": 0.0, "Hf": 0.03, "Ti": 0.01}, "lowest_empty_state_shares": {"O": 0.19, "Si": 0.01, "Hf": 0.01, "Ti": 0.79}, "threshold_shift_V": -0.085, "largest_force_left_eV_per_angstrom": 0.109, "dopants": {"Ti": {"effective_coordination_number": 4.46, "oxygen_bond_angstrom": 1.879, "share_of_its_oxygens_on_Si": 0.41, "share_of_its_oxygens_on_Hf": 0.49}}, "Si_O_Si_bridges": 40, "oxygens_on_one_Si": 17, "O_O_bonds": 0}, "structure_from_the_learned_potentials": {"cell_angstrom": [10.5, 10.5, 30.0], "elements": "O Si O O Si O O O Si O O O Si Si O O Si O O Si Si Si O O O O O O O Si Si O O Si O Si Si O Si O O O O O O O Si O O Si O Si O Si O Si O O O Si O O O Si O O Si Si O O O O O O Hf O O Hf O Hf O Hf O O Hf O O O O O O Hf O O Hf Hf O O Hf O Hf O O O O O O Hf Hf Hf O Hf O Hf Hf O Hf O O O O Hf O O O Hf Hf O O Hf O O O Hf O O Hf O O O Hf O O O O O O O O Ti O O Ti O O Ti Ti O Ti O O O O O O O Ti Ti Ti O Ti Ti O O O Ti O O O Ti", "tags": "111010011110011110000000011011011100110100001000111110100110100100001011222122221211212122112121111122112111112221121122112212211222121112221221111111111111111111111111111111111111", "positions_angstrom": [[8.538, 8.202, 12.87], [7.509, 7.26, 12.013], [7.703, 7.658, 10.449], [5.727, 4.44, 7.394], [3.138, 1.583, 11.488], [9.86, 3.636, 5.994], [4.069, 10.345, 7.733], [4.46, 7.996, 10.049], [8.701, 1.535, 14.193], [6.836, 3.78, 9.722], [3.385, 8.262, 12.277], [3.89, 1.062, 5.39], [5.192, 7.603, 6.178], [5.847, 0.91, 11.032], [0.856, 4.59, 9.738], [2.763, 5.716, 12.699], [1.66, 5.943, 9.323], [2.062, 2.992, 5.743], [9.553, 6.292, 6.152], [6.739, 4.906, 8.552], [4.602, 10.347, 6.188], [10.162, 10.208, 6.62], [0.714, 2.523, 7.93], [4.682, 3.587, 5.306], [3.867, 2.398, 7.649], [5.639, 9.851, 11.442], [2.675, 3.139, 11.6], [0.279, 1.008, 5.823], [8.786, 2.088, 9.043], [8.523, 8.679, 9.495], [3.622, 2.554, 6.029], [7.888, 5.724, 12.329], [0.901, 7.47, 13.009], [4.846, 8.413, 11.559], [6.201, 0.14, 6.355], [4.479, 6.776, 9.022], [2.18, 7.135, 12.125], [0.494, 2.009, 10.385], [4.22, 1.172, 8.675], [3.126, 1.096, 9.917], [7.399, 4.626, 5.418], [4.439, 8.884, 5.48], [8.222, 4.952, 7.865], [5.248, 6.187, 5.384], [5.64, 1.172, 9.428], [1.017, 6.368, 7.86], [5.783, 4.693, 5.802], [9.318, 7.638, 8.488], [1.77, 10.11, 18.185], [0.272, 3.574, 10.838], [2.262, 0.758, 12.585], [4.086, 3.845, 15.909], [8.884, 3.231, 14.131], [8.778, 4.847, 6.319], [7.343, 1.752, 15.291], [7.301, 9.563, 6.858], [8.658, 9.953, 6.079], [9.1, 3.645, 11.041], [1.611, 6.996, 10.572], [10.303, 7.266, 7.244], [7.299, 1.636, 11.251], [10.142, 0.188, 8.174], [4.367, 7.405, 7.549], [7.956, 2.761, 10.246], [7.586, 9.566, 8.46], [0.325, 8.695, 6.59], [10.347, 1.604, 8.942], [0.586, 2.57, 6.315], [5.69, 4.074, 16.049], [6.732, 8.081, 6.455], [9.256, 9.651, 10.619], [3.266, 5.703, 9.15], [8.711, 9.57, 22.679], [5.212, 6.847, 22.879], [1.712, 8.321, 24.264], [7.134, 8.562, 15.128], [3.453, 1.925, 24.688], [10.458, 0.484, 23.158], [5.205, 4.317, 22.682], [10.458, 5.733, 23.165], [0.688, 4.951, 16.619], [5.214, 8.32, 24.269], [3.016, 8.397, 20.5], [10.448, 0.202, 21.098], [6.959, 0.483, 23.166], [8.554, 5.259, 19.05], [6.957, 1.922, 24.693], [9.927, 2.862, 20.626], [10.462, 9.616, 24.632], [1.709, 6.846, 22.876], [6.705, 2.198, 17.953], [7.146, 6.874, 19.398], [1.708, 1.597, 22.872], [1.815, 1.732, 19.868], [8.706, 3.069, 24.269], [1.776, 10.094, 20.372], [4.147, 2.901, 19.736], [4.6, 10.432, 18.66], [4.803, 6.644, 17.559], [7.34, 10.045, 17.044], [1.706, 3.069, 24.266], [6.965, 9.616, 24.642], [0.298, 5.452, 21.01], [0.511, 4.223, 12.305], [3.461, 7.177, 24.688], [9.836, 1.242, 12.923], [3.34, 5.512, 21.057], [5.027, 9.263, 20.548], [10.445, 3.256, 15.811], [3.485, 10.032, 16.876], [10.458, 1.922, 24.689], [3.459, 5.734, 23.163], [8.71, 6.847, 22.878], [5.053, 4.487, 20.519], [1.202, 3.507, 20.84], [8.708, 1.6, 22.876], [1.779, 6.785, 20.157], [9.619, 10.42, 18.578], [3.464, 9.619, 24.64], [10.463, 7.174, 24.693], [8.774, 7.834, 18.61], [8.384, 4.036, 20.628], [5.217, 9.567, 22.683], [5.209, 1.596, 22.879], [6.922, 5.598, 21.08], [8.712, 8.32, 24.266], [6.958, 5.732, 23.167], [0.424, 8.34, 20.386], [8.758, 4.008, 16.78], [3.458, 0.483, 23.162], [6.949, 4.365, 24.643], [1.715, 9.568, 22.679], [7.298, 8.438, 20.637], [5.206, 3.071, 24.268], [6.45, 0.338, 20.777], [0.727, 2.13, 17.309], [5.614, 1.553, 19.46], [8.7, 4.319, 22.685], [6.963, 7.173, 24.694], [1.706, 4.318, 22.682], [9.168, 9.287, 20.239], [10.451, 4.365, 24.639], [3.454, 4.368, 24.64], [2.982, 6.477, 18.546], [3.598, 0.265, 21.094], [9.202, 6.807, 16.141], [6.687, 3.058, 20.532], [5.921, 7.468, 12.316], [7.839, 0.188, 13.652], [9.617, 5.87, 17.583], [3.712, 3.648, 14.356], [4.715, 1.651, 11.906], [9.23, 9.893, 12.504], [6.754, 7.065, 17.296], [5.96, 6.134, 9.222], [1.913, 6.322, 16.978], [2.374, 4.007, 13.158], [5.637, 5.232, 18.807], [6.656, 10.306, 15.372], [9.991, 5.756, 14.154], [4.903, 0.064, 15.586], [9.901, 9.134, 16.196], [0.615, 6.704, 18.314], [1.409, 7.418, 15.611], [3.511, 2.689, 16.907], [0.11, 9.588, 13.724], [8.059, 8.381, 16.707], [2.238, 2.601, 18.326], [10.488, 7.693, 14.602], [9.84, 1.237, 15.424], [0.141, 0.042, 17.14], [1.082, 0.747, 14.021], [3.75, 8.141, 16.712], [3.523, 5.336, 16.372], [1.256, 2.808, 14.341], [9.246, 4.714, 13.024], [1.869, 0.147, 15.58], [5.253, 7.714, 19.283], [1.727, 4.145, 19.021], [7.149, 3.114, 16.538]]}, "structure_after_r2SCAN": {"cell_angstrom": [10.5, 10.5, 30.0], "elements": "O Si O O Si O O O Si O O O Si Si O O Si O O Si Si Si O O O O O O O Si Si O O Si O Si Si O Si O O O O O O O Si O O Si O Si O Si O Si O O O Si O O O Si O O Si Si O O O O O O Hf O O Hf O Hf O Hf O O Hf O O O O O O Hf O O Hf Hf O O Hf O Hf O O O O O O Hf Hf Hf O Hf O Hf Hf O Hf O O O O Hf O O O Hf Hf O O Hf O O O Hf O O Hf O O O Hf O O O O O O O O Ti O O Ti O O Ti Ti O Ti O O O O O O O Ti Ti Ti O Ti Ti O O O Ti O O O Ti", "tags": "111010011110011110000000011011011100110100001000111110100110100100001011222122221211212122112121111122112111112221121122112212211222121112221221111111111111111111111111111111111111", "positions_angstrom": [[8.484, 8.308, 12.874], [7.457, 7.358, 12.014], [7.664, 7.732, 10.448], [5.727, 4.44, 7.394], [3.154, 1.673, 11.449], [9.86, 3.636, 5.994], [4.069, 10.345, 7.733], [4.467, 8.007, 10.037], [8.642, 1.706, 14.068], [6.815, 3.775, 9.709], [3.329, 8.397, 12.219], [3.89, 1.062, 5.39], [5.192, 7.603, 6.178], [5.848, 0.958, 11.008], [0.858, 4.627, 9.705], [2.714, 5.859, 12.585], [1.663, 5.979, 9.314], [2.062, 2.992, 5.743], [9.553, 6.292, 6.152], [6.739, 4.906, 8.552], [4.602, 10.347, 6.188], [10.162, 10.208, 6.62], [0.714, 2.523, 7.93], [4.682, 3.587, 5.306], [3.867, 2.398, 7.649], [5.618, 9.907, 11.416], [2.696, 3.231, 11.528], [0.279, 1.008, 5.823], [8.785, 2.091, 9.019], [8.527, 8.693, 9.481], [3.622, 2.554, 6.029], [7.834, 5.813, 12.266], [0.833, 7.636, 12.916], [4.807, 8.48, 11.538], [6.201, 0.14, 6.355], [4.479, 6.776, 9.022], [2.115, 7.283, 12.055], [0.485, 2.048, 10.379], [4.22, 1.172, 8.675], [3.13, 1.124, 9.904], [7.399, 4.626, 5.418], [4.439, 8.884, 5.48], [8.222, 4.952, 7.865], [5.248, 6.187, 5.384], [5.65, 1.192, 9.402], [1.017, 6.368, 7.86], [5.783, 4.693, 5.802], [9.318, 7.638, 8.488], [1.624, 10.341, 18.058], [0.258, 3.624, 10.8], [2.252, 0.844, 12.506], [4.018, 4.151, 15.843], [8.896, 3.391, 13.987], [8.778, 4.847, 6.319], [7.247, 2.016, 15.075], [7.301, 9.563, 6.858], [8.658, 9.953, 6.079], [9.091, 3.709, 10.974], [1.573, 7.099, 10.497], [10.303, 7.266, 7.244], [7.312, 1.661, 11.22], [10.142, 0.188, 8.174], [4.367, 7.405, 7.549], [7.961, 2.783, 10.214], [7.586, 9.566, 8.46], [0.325, 8.695, 6.59], [10.347, 1.604, 8.942], [0.586, 2.57, 6.315], [5.625, 4.383, 15.955], [6.732, 8.081, 6.455], [9.267, 9.687, 10.575], [3.266, 5.712, 9.17], [8.375, 9.962, 22.496], [4.875, 7.24, 22.695], [1.376, 8.714, 24.081], [6.928, 8.845, 15.006], [3.117, 2.318, 24.505], [10.122, 0.877, 22.975], [4.868, 4.71, 22.498], [10.122, 6.126, 22.982], [0.563, 5.087, 16.455], [4.877, 8.713, 24.085], [2.723, 8.748, 20.351], [10.139, 0.606, 20.929], [6.623, 0.876, 22.982], [8.242, 5.661, 18.796], [6.621, 2.315, 24.51], [9.587, 3.243, 20.332], [10.125, 10.009, 24.448], [1.373, 7.239, 22.693], [6.69, 2.482, 17.797], [6.843, 7.318, 19.239], [1.372, 1.99, 22.689], [1.561, 2.115, 19.749], [8.369, 3.462, 24.086], [1.465, 10.44, 20.202], [3.933, 3.256, 19.498], [4.421, 10.876, 18.512], [4.593, 7.095, 17.316], [7.2, 10.394, 16.862], [1.37, 3.462, 24.082], [6.628, 10.009, 24.458], [-0.076, 5.8, 20.826], [0.5, 4.336, 12.236], [3.125, 7.57, 24.505], [9.793, 1.375, 12.816], [3.018, 5.885, 20.863], [4.736, 9.664, 20.365], [10.447, 3.364, 15.678], [3.375, 10.447, 16.707], [10.122, 2.315, 24.506], [3.123, 6.126, 22.98], [8.374, 7.24, 22.694], [4.759, 4.881, 20.34], [0.852, 3.86, 20.667], [8.372, 1.993, 22.692], [1.471, 7.164, 19.965], [9.487, 10.804, 18.428], [3.127, 10.012, 24.456], [10.126, 7.567, 24.509], [8.399, 8.422, 18.528], [8.117, 4.497, 20.431], [4.88, 9.96, 22.5], [4.873, 1.989, 22.696], [6.614, 6.011, 20.896], [8.376, 8.713, 24.082], [6.622, 6.125, 22.983], [0.1, 8.704, 20.213], [8.71, 4.149, 16.604], [3.122, 0.876, 22.979], [6.613, 4.758, 24.459], [1.379, 9.961, 22.495], [6.923, 8.831, 20.558], [4.869, 3.464, 24.084], [6.205, 0.762, 20.642], [0.755, 2.336, 17.172], [5.485, 1.96, 19.265], [8.364, 4.712, 22.501], [6.627, 7.566, 24.51], [1.37, 4.711, 22.499], [8.829, 9.701, 20.125], [10.115, 4.758, 24.455], [3.118, 4.761, 24.456], [2.711, 7.026, 18.324], [3.273, 0.628, 20.918], [8.991, 7.024, 16.022], [6.427, 3.5, 20.336], [5.87, 7.547, 12.324], [7.789, 0.352, 13.549], [9.389, 5.908, 17.313], [3.676, 3.899, 14.287], [4.73, 1.734, 11.87], [9.167, 10.017, 12.434], [6.568, 7.38, 17.125], [5.966, 6.14, 9.213], [1.669, 6.517, 16.903], [2.37, 4.15, 13.058], [5.297, 5.706, 18.679], [6.501, 10.59, 15.21], [9.942, 5.936, 14.072], [4.776, 0.528, 15.43], [9.748, 9.335, 16.092], [0.279, 6.84, 18.172], [1.27, 7.635, 15.542], [3.457, 2.971, 16.813], [0.035, 9.737, 13.639], [7.9, 8.694, 16.589], [2.199, 2.976, 18.286], [10.358, 7.888, 14.501], [9.747, 1.403, 15.319], [0.029, 0.276, 17.033], [1.027, 0.913, 13.884], [3.756, 8.621, 16.398], [3.376, 5.609, 16.298], [1.255, 2.911, 14.213], [9.246, 4.878, 12.927], [1.758, 0.355, 15.441], [5.002, 8.21, 19.009], [1.564, 4.521, 18.903], [7.063, 3.348, 16.342]]}, "run_times": ["melt and quench of 2 cells with the learned potential PET-MAD, 64 runs (180 atoms): 2,387 to 5,662 s each on 4 vCPUs (AMD EPYC, Intel Xeon).", "r²SCAN relaxation, 128 runs (180 atoms): 97 to 650 s each on 16 vCPUs (AMD EPYC, Intel Xeon).", "HSE06 single point, 4 runs (180 atoms): 464 to 600 s each on 16 vCPUs (AMD EPYC)."]}